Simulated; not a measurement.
{"fragment": "CH3O", "formula": "CH3O", "face": "Al₃Sc(111)", "about": "Part of a network of reactions for the thermal atomic layer deposition of Al3Sc on itself. The slab was cut from the crystal at rev-vdW-DF2's lattice (a = 4.094 Å), and is 7.3 Å thick, with its lowest 50% of atoms held and Al and Sc outermost. In rev-vdW-DF2 it had the lowest surface energy of 9 endings of 5 low-index faces that aren't polar, each in its smallest cell, at chemical potentials midway between those of the film's equilibria with its two neighbouring solids. In rev-vdW-DF2's tests of this slab with Cl, CO and an adatom, a finer k-mesh than the energies' moved an energy of adsorption by up to 0.03 eV (2.3%), a wider cell (where the site was the same) by 0.04 eV (2.8%), and more held layers by 0.11 eV (7.6%), where the percentages are of those energies' mean size.", "method": "Plane-wave PAW DFT. rev-vdW-DF2 made the structures and vibrations, from starts that learned potentials proposed, and r²SCAN+rVV10, optB88-vdW and RPBE are single points on those structures. optB88-vdW is close kin to rev-vdW-DF2, so their agreement shows little, and RPBE has no dispersion, so it binds large fragments too weakly. A star marks what is adsorbed. Each fragment is alone in its cell on a clean face, where a film that grows is crowded and rough. Energies are electronic, with no zero-point energy unless they say so. The slab is Al48Sc16, with its lowest 32 atoms held, in a cell of 1.16 nm² by 22.5 Å, with a dipole correction. Its k-mesh is 2×2 shifted for structures and 3×3 shifted for energies, which are extrapolated from a Gaussian smearing of 0.2 eV. Each energy had a search for lower electronic states. rev-vdW-DF2's also tested for a magnet, and the other methods have spin only where it found one. Free molecules and solids were relaxed in rev-vdW-DF2 too, in cells and meshes of their own, and each method has one cutoff for them and the slab. Atoms count as bonded within 1.22 times the sum of their covalent radii plus 0.1 Å, and hollows of different stacking aren't told apart. Wavenumbers are with the slab held still, so by the reduced mass the stretch of a bond to one of its atoms is too low, by up to about half where that atom is much the lighter.", "search": "The learned potential PET-MAD relaxed 40 starts, which were made by docking it at random sites. It then tried 16 changes to the lowest. Another learned potential relaxed 96 more starts. DFT relaxed 2 of the proposed structures.", "known_errors": ["Against 9 binding energies of H, O and small molecules on Ru, Rh and Ir, derived from measurements, the mean absolute error was 0.33 eV (29% of the mean size) in rev-vdW-DF2, 0.49 (43%) in r²SCAN+rVV10, 0.33 (29%) in optB88-vdW and 0.29 (25%) in RPBE. In rev-vdW-DF2, all of them were too strong. RPBE's error is mostly that of NH₃ and two alkanes, which it binds too weakly or not at all. In rev-vdW-DF2, 7 differences between them of over 0.2 eV (0.61 on average) were 25% off, and 100% had the right sign. So rev-vdW-DF2 missed our pass mark (0.2 eV and 25%, with differences under 50% off and 85% right in sign). Trends between faces are barely tested. No measured case had a halogen, a precursor or a large ligand, or was on Mo or a compound.", "A random 75 early fragments were searched again, about three times as hard and from another seed. In rev-vdW-DF2 that found a state over 0.1 eV lower (3% of a mean formation energy) in 6 of them, by at most 0.8 eV. The larger ones among them had had about 50 to 65 starts on PET-MAD, where later ones have 112."], "formation_energy_eV": {"reaction": "CH4(g) + H2O(g) → CH3O* + 1.5 H2(g)", "rev-vdW-DF2": -0.58, "r²SCAN+rVV10": -0.57, "optB88-vdW": -0.71, "RPBE": 0.22, "range": "0.93 eV, 179% of their mean size (0.14 eV without RPBE)", "signs": "differ, but only by RPBE's"}, "in_rev-vdW-DF2": {"bonded": "O to 2 Al and 1 Sc", "bonds_to_the_slab_Å": {"O5–Al(s)": [2.0, 2.01], "O5–Sc(s)": [2.2]}, "own_bonds_Å": {"C1–H2": 1.1, "C1–H3": 1.1, "C1–H4": 1.1, "C1–O5": 1.45}, "bader_charge_e": -0.96, "bader_charges_e": {"C1": 0.42, "H2": 0.03, "H3": 0.03, "H4": 0.03, "O5": -1.47}, "work_function_eV": {"clean": 4.43, "with_it": 3.97}, "d_band_centre_of_the_bonded_atoms_when_clean_eV": 1.95, "largest_move_of_a_slab_atom_Å": 0.1, "wavenumbers_cm-1": "109 118 130 251 289 307 939 1134 1137 1408 1435 1436 2925 3008 3011", "structure_Å": "C1 0.00 0.00 2.49; H2 0.01 -1.05 2.83; H3 0.90 0.52 2.85; H4 -0.91 0.50 2.86; O5 0.00 0.03 1.04; Sc(s) 0.00 1.87 -0.15; Al(s) -1.52 -0.68 -0.06; Al(s) 1.52 -0.67 -0.07"}, "run_times": ["a search for a fragment's poses with the learned potential PET-MAD (69 atoms): 199 s on 16 vCPUs (AMD EPYC).", "relaxations with a learned potential, and not DFT (69 atoms): 16 s on one shared H100.", "rev-vdW-DF2 relaxation of a slab, 3 runs (64 to 69 atoms): 17 to 108 s each on 16 vCPUs (AMD EPYC, Intel Xeon).", "rev-vdW-DF2 single point on a slab, with a search for lower electronic states, 3 runs (64 to 69 atoms): 12 to 192 s each on 16 vCPUs (AMD EPYC, Intel Xeon).", "r²SCAN+rVV10 single point on a slab, with a search for lower electronic states, 2 runs (64 to 69 atoms): 69 to 77 s each on 16 vCPUs (AMD EPYC).", "optB88-vdW single point on a slab, with a search for lower electronic states, 2 runs (64 to 69 atoms): 29 to 30 s each on 16 vCPUs (AMD EPYC, Intel Xeon).", "RPBE single point on a slab, with a search for lower electronic states, 2 runs (64 to 69 atoms): 25 to 121 s each on 16 vCPUs (AMD EPYC, Intel Xeon).", "rev-vdW-DF2 force constants of an adsorbate by finite differences in the DFT code (69 atoms): 344 s on 16 vCPUs (Intel Xeon)."]}